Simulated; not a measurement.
{"property": "hyperfine couplings of a paramagnetic defect, as ESR and ENDOR would see them", "host": "hexagonal La₂O₃", "formula": "La2O3", "defect": "Co on a site of La", "symbol": "Co_La", "charge": 0, "spin_S": "2", "method": "Every coupling is calculated by DFT, and not measured, in the plane-wave PAW program VASP 6.6.1 (a patched build), with the tensors as in Szász, Hornos, Marsman and Gali (Phys. Rev. B 88, 075202). Each is under its method's name: the screened hybrid HSE06; DD-PBE0, an unscreened hybrid with a share of 1/ε∞ = 0.225 of exact exchange (with ε∞ from r²SCAN in our DFT code); the meta-GGA r²SCAN; or the GGA PBEsol. With less exact exchange a trapped carrier tends to spread further. The cell has 120 sites, on r²SCAN's lattice from our DFT code, with the Γ point alone, a cutoff of 400 eV and the PAW files Co_pv, La_GW and O. The starting structure and the spin came from an earlier search over sites, shapes and spins, in r²SCAN and HSE06 in our DFT code. HSE06 relaxed it at that spin, aiming at forces under 0.05 eV/Å. Each method was then made self-consistent at that one structure and spin, from HSE06's orbitals. The contact term includes VASP's perturbative term for the core's polarisation at Co and O, which VASP finds with a GGA's potential in every method. It leaves out the frozen core's polarisation at La. No quadrupole coupling is given for La, as the field gradient there depends too much on the PAW file or on spin–orbit coupling. No zero-field splitting is given, since this method can't give one for spins on heavier atoms or on separate anions. The calculation is scalar-relativistic, with no spin–orbit coupling, and so has no g shift and no orbital term. It has no vibrations either. Nuclear spins, moments and abundances are from EasySpin's table, after Stone (IAEA INDC(NDS)-0658 and 0650).", "lab_check": "For transition-metal guests' own nuclei, the method missed its check against 28 measured couplings: HSE06's median error in a coupling's size was 39%, with 8 within 30%. DD-PBE0's was 39%, r²SCAN's 51% and PBEsol's 48%. Even the 16 d³ and d⁵ ions of V to Fe, which have little orbital moment, were all too small in size in HSE06, by 30 to 57%. The 5 d⁷ and d⁸ ions of Co, Ni and Cu, whose orbital term is left out, were all too large, by 15 to 216%. For nuclei other than transition-metal guests' own, the method passed its check against 73 measured couplings of 45 centres: HSE06's median error in a coupling's size was 7%, with 65 within 30%. DD-PBE0's was 7%, r²SCAN's 10% and PBEsol's 19%. HSE06's median error in 16 measured quadrupole couplings' sizes was 8%, and 58 of 71 centres had the point group of their source's model. Signs weren't checked, and many of the measured values were read from abstracts or from others' tables. Another 8 measured centres have no finished calculation.", "known_error": "In tests in HSE06 on a few centres, the largest coupling of the atom with the most spin changed by up to 7% in a cell twice as large (5 centres, in SiC, AlN, Si₃N₄ and HfO₂), by up to 3% with a higher cutoff and finer grids (9 centres), and by under 1% when relaxed further (10). In the first two of those tests, weaker couplings changed by up to 11% and 6%. All of those were at the Γ point. For five more centres in smaller cells of InGaZnO₄, In₂O₃ and ZnO, three of them at a mean-value point, the higher cutoff and finer grids changed none by over 4%. In narrower gaps the spin reaches further, and the errors are larger: for Se⁺ in Si, in PBEsol, 512 sites on a mesh changed the nearest Si's coupling by about 20%, and a weaker one by over a factor of two. Each PAW file was tested on a few small radicals or free ions, against all-electron X2C in PySCF in the same functional, with the coupling's operator by our own code. Each isotope below has VASP's error in a for the worst test with s-like spin, and for the worst with pure p or d spin, whose a comes from polarisation alone, where there was such a test. Those errors are percentages of the all-electron HSE06 value, and a positive one lies on the side away from zero. With p or d spin, much of r²SCAN's and PBEsol's difference from HSE06 in a is this error in the core's treatment, so b and the atoms' spins compare the functionals more fairly. The field gradients weren't tested in that way. Quadrupole couplings of B, Zn, Ga, Ge and In may be somewhat off. Searching 47 defects again, with three times the random moves, found a state that was over 0.1 eV lower at 5 of their 154 stable charges (3%), all in oxides.", "definitions": "Couplings are for H = S·A·I, with the state's whole spin S, and include the sign of the isotope's magnetic moment. The isotropic part a is the contact term. The axial part b is half of the dipolar principal value of largest size, so an axial tensor has a + 2b along its axis and a − b across it. At g = 2, 28.0 MHz splits a line by 1 mT. Vzz is the electric field gradient's principal value of largest size, and η is |Vxx − Vyy|/|Vzz|. In the methods other than HSE06, b and Vzz are from the principal values whose axes lie nearest to HSE06's. An atom's spin is the net spin, in electrons, of all the space that is nearer to it than to any other atom, so a vacancy's is shared among its neighbours. The parts by angular momentum are those within its PAW sphere, which misses much of a diffuse orbital and can take in some of a neighbour's. Places are in Å from the defect's middle. They and the axes are in the Cartesian frame of the primitive cell below. A small v is a vacancy.", "notes": ["Spin lies in the d shell of Co. Except in high-spin d⁵ and octahedral d³, the missing orbital term can change its couplings by up to a factor of three, or even their sign."], "structure_in_HSE06": {"in_words": "One Co lies 0.79 Å from a 7-fold site of La, with 4 O at 1.83 to 1.95 Å.", "atoms_as_element_x_y_z_spin": ["Co 0.00 0.00 0.00 3.11", "O -0.07 -1.82 0.13 0.26", "O 1.55 0.98 0.13 0.26", "O -0.03 0.02 -1.95 0.16", "O -1.69 0.98 0.10 0.14", "La 1.96 1.18 -2.43 0.00", "La -0.05 -2.28 -2.44 0.00", "La -2.04 1.17 -2.40 0.00", "O 2.22 -1.28 2.37 0.00", "O -2.31 -1.29 2.39 0.00", "O -0.05 2.66 2.37 0.00"]}, "spin_on_all_atoms_by_element": {"HSE06": {"Co": 3.11, "La": 0.02, "O": 0.86}, "DD-PBE0": {"Co": 3.09, "La": 0.03, "O": 0.88}, "r²SCAN": {"Co": 2.98, "La": 0.04, "O": 0.98}, "PBEsol": {"Co": 2.83, "La": 0.07, "O": 1.1}}, "isotopes": {"⁵⁹Co": {"I": "7/2", "γ/2π_MHz/T": 10.077, "Q_barn": 0.42, "natural_abundance_percent": 100.0, "tests_on_radicals": {"with pure d spin": {"all_electron_a_in_HSE06_MHz": -307, "VASP's_error_percent": {"HSE06": 6, "r²SCAN": 34, "PBEsol": 7}}}}, "¹⁷O": {"I": "5/2", "γ/2π_MHz/T": -5.774, "Q_barn": -0.0256, "natural_abundance_percent": 0.038, "tests_on_radicals": {"with s-like spin": {"all_electron_a_in_HSE06_MHz": -275, "VASP's_error_percent": {"HSE06": 3, "r²SCAN": 15, "PBEsol": 6}}, "with pure p spin": {"all_electron_a_in_HSE06_MHz": -58.8, "VASP's_error_percent": {"HSE06": 5, "r²SCAN": 69, "PBEsol": 19}}, "VASP's_error_in_b_in_HSE06_percent": 2}}, "¹³⁹La": {"I": "7/2", "γ/2π_MHz/T": 6.061, "Q_barn": 0.2, "natural_abundance_percent": 99.91, "tests_on_radicals": {"with pure d spin": "none", "with s-like spin": {"all_electron_a_in_HSE06_MHz": 2920, "VASP's_error_percent": {"HSE06": -8, "r²SCAN": -11, "PBEsol": -17}}, "VASP's_error_in_b_in_HSE06_percent": -2}}}, "about_the_shells": "No symmetry was imposed on the runs. The approximate point group has those of the crystal's operations that keep the nearby atoms within 0.07 Å (0.2 Å in a flexible network, if its bonds match), and the main spins and their couplings within 15%, in HSE06 or on a mesh if one was run. Spins and tensors are averaged over it, since the supercell and its k-point often have less symmetry than the defect. Where they split like nuclei by more than that, the group found is too low. A shell is the nuclei of one element that lie about as far from the defect's middle and whose principal values match within about 5% of the largest, by symmetry or by chance. Its values are their mean, and its place, neighbours and axis are those of one of them. Only the defect's own atoms, those with the most spin and the most strongly coupled are given, and none that lies nearly as close to the defect's image in the next cell. The values are for one frozen structure, whose spin can be gathered on fewer atoms than ESR finds. A real centre that hops or tunnels between like distortions shows their average, and one on another of the host's sites may differ.", "approximate_point_group": "Cs", "shells": [{"nucleus": "⁵⁹Co", "count": 1, "role": "the defect's own and the one with the most spin in HSE06", "place_Å": "0.00 0.00 0.00", "neighbours": "4 O at 1.83 to 1.95 Å", "spin_on_each_atom": {"HSE06": 3.113, "DD-PBE0": 3.091, "r²SCAN": 2.979, "PBEsol": 2.835}, "spin_in_its_sphere_in_HSE06": {"s": 0.009, "p": 0.056, "d": 2.995}, "isotropic_a_MHz": {"HSE06": -120, "DD-PBE0": -117, "r²SCAN": -89.9, "PBEsol": -72.0}, "core's_part_of_a_in_HSE06_MHz": -195, "axial_b_MHz": {"HSE06": 45.7, "DD-PBE0": 45.2, "r²SCAN": 40.6, "PBEsol": 39.7}, "principal_values_in_HSE06_MHz": [-169, -162, -28.5], "axis_of_b_in_HSE06": "0.50 0.87 0.00", "quadrupole_coupling_eQVzz/h_MHz": {"HSE06": 141, "DD-PBE0": 138, "r²SCAN": 115, "PBEsol": 116}, "η_in_HSE06": 0.8}, {"nucleus": "¹⁷O", "count": 1, "place_Å": "-0.03 0.02 -1.95", "from_the_nearest_atom_with_the_most_spin_Å": 1.95, "neighbours": "1 Co at 1.95 Å and 3 La at 2.35 to 2.36 Å", "spin_on_each_atom": {"HSE06": 0.165, "DD-PBE0": 0.168, "r²SCAN": 0.179, "PBEsol": 0.199}, "spin_in_its_sphere_in_HSE06": {"s": 0.007, "p": 0.141}, "isotropic_a_MHz": {"HSE06": -13.7, "DD-PBE0": -13.5, "r²SCAN": -15.6, "PBEsol": -12.1}, "core's_part_of_a_in_HSE06_MHz": 5.87, "axial_b_MHz": {"HSE06": -5.0, "DD-PBE0": -5.01, "r²SCAN": -4.86, "PBEsol": -4.74}, "principal_values_in_HSE06_MHz": [-23.7, -11.4, -6.03], "axis_of_b_in_HSE06": "0.03 -0.02 1.00", "quadrupole_coupling_eQVzz/h_MHz": {"HSE06": -3.21, "DD-PBE0": -3.24, "r²SCAN": -3.14, "PBEsol": -3.32}, "η_in_HSE06": 0.44}, {"nucleus": "¹⁷O", "count": 1, "place_Å": "-1.69 0.98 0.10", "from_the_nearest_atom_with_the_most_spin_Å": 1.95, "neighbours": "1 Co at 1.95 Å and 3 La at 2.48 to 2.53 Å", "spin_on_each_atom": {"HSE06": 0.143, "DD-PBE0": 0.146, "r²SCAN": 0.161, "PBEsol": 0.183}, "spin_in_its_sphere_in_HSE06": {"s": 0.006, "p": 0.119}, "isotropic_a_MHz": {"HSE06": -11.2, "DD-PBE0": -10.9, "r²SCAN": -12.9, "PBEsol": -9.29}, "core's_part_of_a_in_HSE06_MHz": 4.98, "axial_b_MHz": {"HSE06": 3.13, "DD-PBE0": 3.17, "r²SCAN": 3.3, "PBEsol": 3.42}, "principal_values_in_HSE06_MHz": [-17.1, -11.5, -4.9], "quadrupole_coupling_eQVzz/h_MHz": {"HSE06": -2.73, "DD-PBE0": -2.74, "r²SCAN": -2.63, "PBEsol": -2.79}, "η_in_HSE06": 0.37}, {"nucleus": "¹⁷O", "count": 2, "place_Å": "-0.07 -1.82 0.13", "from_the_nearest_atom_with_the_most_spin_Å": 1.83, "neighbours": "1 Co at 1.83 Å and 3 La at 2.54 to 2.61 Å", "spin_on_each_atom": {"HSE06": 0.264, "DD-PBE0": 0.269, "r²SCAN": 0.297, "PBEsol": 0.319}, "spin_in_its_sphere_in_HSE06": {"s": 0.007, "p": 0.217}, "isotropic_a_MHz": {"HSE06": -12.9, "DD-PBE0": -12.5, "r²SCAN": -16.1, "PBEsol": -9.07}, "core's_part_of_a_in_HSE06_MHz": 9.24, "axial_b_MHz": {"HSE06": -2.01, "DD-PBE0": -1.97, "r²SCAN": -1.92, "PBEsol": -1.45}, "principal_values_in_HSE06_MHz": [-16.9, -11.6, -10.2], "axis_of_b_in_HSE06": "0.05 0.95 -0.30", "quadrupole_coupling_eQVzz/h_MHz": {"HSE06": -2.1, "DD-PBE0": -2.08, "r²SCAN": -1.96, "PBEsol": -1.82}, "η_in_HSE06": 0.19}, {"nucleus": "¹³⁹La", "count": 2, "place_Å": "-0.05 -2.28 -2.44", "from_the_nearest_atom_with_the_most_spin_Å": 3.34, "neighbours": "7 O at 2.33 to 2.76 Å", "spin_on_each_atom": {"HSE06": -0.001, "DD-PBE0": 0.0, "r²SCAN": 0.001, "PBEsol": 0.005}, "spin_in_its_sphere_in_HSE06": {"p": 0.001, "d": -0.002}, "isotropic_a_MHz": {"HSE06": 6.39, "DD-PBE0": 6.79, "r²SCAN": 7.84, "PBEsol": 9.31}, "axial_b_MHz": {"HSE06": 0.94, "DD-PBE0": 0.98, "r²SCAN": 1.27, "PBEsol": 1.73}, "principal_values_in_HSE06_MHz": [8.27, 5.51, 5.38], "axis_of_b_in_HSE06": "-0.07 0.74 0.67"}, {"nucleus": "¹³⁹La", "count": 2, "place_Å": "-2.02 -3.31 0.79", "from_the_nearest_atom_with_the_most_spin_Å": 3.96, "neighbours": "7 O at 2.36 to 2.73 Å", "spin_on_each_atom": {"HSE06": 0.005, "DD-PBE0": 0.005, "r²SCAN": 0.007, "PBEsol": 0.01}, "spin_in_its_sphere_in_HSE06": {"p": 0.001, "d": 0.002, "f": 0.001}, "isotropic_a_MHz": {"HSE06": 4.76, "DD-PBE0": 4.91, "r²SCAN": 5.97, "PBEsol": 6.46}, "axial_b_MHz": {"HSE06": 0.93, "DD-PBE0": 0.96, "r²SCAN": 1.08, "PBEsol": 1.28}, "principal_values_in_HSE06_MHz": [6.62, 3.94, 3.7], "axis_of_b_in_HSE06": "0.79 0.54 -0.29"}, {"nucleus": "¹³⁹La", "count": 2, "place_Å": "-3.87 -0.01 0.78", "from_the_nearest_atom_with_the_most_spin_Å": 3.95, "neighbours": "7 O at 2.37 to 2.83 Å", "spin_on_each_atom": {"HSE06": 0.004, "DD-PBE0": 0.004, "r²SCAN": 0.005, "PBEsol": 0.007}, "spin_in_its_sphere_in_HSE06": {"p": 0.001, "d": 0.002, "f": 0.001}, "isotropic_a_MHz": {"HSE06": 4.04, "DD-PBE0": 4.19, "r²SCAN": 5.28, "PBEsol": 5.95}, "axial_b_MHz": {"HSE06": 0.66, "DD-PBE0": 0.68, "r²SCAN": 0.75, "PBEsol": 0.94}, "principal_values_in_HSE06_MHz": [5.37, 3.53, 3.23], "axis_of_b_in_HSE06": "0.82 0.47 -0.33"}, {"nucleus": "¹³⁹La", "count": 2, "place_Å": "1.92 -3.30 0.79", "from_the_nearest_atom_with_the_most_spin_Å": 3.9, "neighbours": "7 O at 2.36 to 2.73 Å", "spin_on_each_atom": {"HSE06": 0.004, "DD-PBE0": 0.004, "r²SCAN": 0.005, "PBEsol": 0.008}, "spin_in_its_sphere_in_HSE06": {"p": 0.001, "d": 0.001, "f": 0.001}, "isotropic_a_MHz": {"HSE06": 3.52, "DD-PBE0": 3.63, "r²SCAN": 4.5, "PBEsol": 4.72}, "axial_b_MHz": {"HSE06": 0.8, "DD-PBE0": 0.81, "r²SCAN": 0.91, "PBEsol": 1.0}, "principal_values_in_HSE06_MHz": [5.11, 2.81, 2.63], "axis_of_b_in_HSE06": "0.81 -0.51 0.29"}], "agreement_between_methods": {"about": "Each is against HSE06. The overlap is 1 − Σ|s − s′|/Σ(|s| + |s′|) over all atoms, and is 1 where their spins are the same. The counts and the mean are over the shells above that have a principal value of 5 MHz or more in HSE06, and the mean is of the changes' sizes, in the principal value whose axis lies nearest to that of HSE06's largest. DD-PBE0 has nearly HSE06's share of exact exchange in this host, so their agreement is little test.", "DD-PBE0": {"overlap_of_the_atoms'_spins": 0.99, "shells_with_the_same_sign_of_a": "8 of 8", "same_strongest_shell": true, "mean_change_in_the_largest_principal_value_percent": 3}, "r²SCAN": {"overlap_of_the_atoms'_spins": 0.97, "shells_with_the_same_sign_of_a": "8 of 8", "same_strongest_shell": true, "mean_change_in_the_largest_principal_value_percent": 19}, "PBEsol": {"overlap_of_the_atoms'_spins": 0.93, "shells_with_the_same_sign_of_a": "8 of 8", "same_strongest_shell": true, "mean_change_in_the_largest_principal_value_percent": 31}}, "host_crystal": {"space_group": "P-3m1", "primitive_cell_Å": ["3.9352 0.0000 0.0000", "-1.9676 3.4080 0.0000", "0.0000 0.0000 6.1270"], "supercell_matrix": [[2, 4, 0], [2, -2, 0], [-1, -2, -2]], "nearest_image_Å": 13.6}, "run_times": ["a rough start in PBEsol or PBEsol+U, an HSE06 relaxation, and the couplings in HSE06 and then in the three other methods, in VASP (120 atoms): 10,264 s on 16 vCPUs (Intel Xeon)."]}